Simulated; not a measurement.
{"series": "CH3N(CH3)CH2CN(CH3)CH3*, on the clean faces of conductors", "what_changes": "the face", "about": "These values are gathered from the members' own records, and the series may have further members that aren't given here. A pair of members is compared in the methods that have both. The methods disagree on it if two put it in opposite orders, each by more than any stated margin, and it's otherwise too close to tell if one is within that margin. Signs are counted likewise. A percentage is null where the mean size is within the margin. Agreement between methods doesn't show that they're right.", "quantities": [{"quantity": "the energy of 6 CH4(g) + 2 NH3(g) → CH3N(CH3)CH2CN(CH3)CH3* + 8 H2(g), in eV", "methods_and_checks": ["Plane-wave PAW DFT. rev-vdW-DF2 made the structures and vibrations, from starts that learned potentials proposed, and r²SCAN+rVV10, optB88-vdW and RPBE are single points on those structures. optB88-vdW is close kin to rev-vdW-DF2, so their agreement shows little, and RPBE has no dispersion, so it binds large fragments too weakly. A star marks what is adsorbed. Each fragment is alone in its cell on a clean face, where a film that grows is crowded and rough. Energies are electronic, with no zero-point energy unless they say so. Against 9 binding energies of H, O and small molecules on Ru, Rh and Ir, derived from measurements, the mean absolute error was 0.33 eV (29% of the mean size) in rev-vdW-DF2, 0.49 (43%) in r²SCAN+rVV10, 0.33 (29%) in optB88-vdW and 0.29 (25%) in RPBE. In rev-vdW-DF2, all of them were too strong. RPBE's error is mostly that of NH₃ and two alkanes, which it binds too weakly or not at all. In rev-vdW-DF2, 7 differences between them of over 0.2 eV (0.61 on average) were 25% off, and 100% had the right sign. So rev-vdW-DF2 missed our pass mark (0.2 eV and 25%, with differences under 50% off and 85% right in sign). Trends between faces are barely tested. No measured case had a halogen, a precursor or a large ligand, or was on Mo or a compound."], "members": [{"member": "Co(0001)", "rev-vdW-DF2": 4.96, "r²SCAN+rVV10": 5.74, "optB88-vdW": 4.88, "RPBE": 8.44}, {"member": "Ni(111)", "rev-vdW-DF2": 4.78, "r²SCAN+rVV10": 5.27, "optB88-vdW": 4.67, "RPBE": 8.24}, {"member": "NiAl(110)", "rev-vdW-DF2": 5.39, "r²SCAN+rVV10": 6.07, "optB88-vdW": 5.25, "RPBE": 8.54}], "agreement": {"margin": 0.05, "all methods but RPBE": {"on_each_member's_sign": {"agree": 3, "disagree": 0}, "on_each_pair's_order": {"agree": 3, "disagree": 0}}, "all methods": {"on_each_member's_sign": {"agree": 3, "disagree": 0}, "on_each_pair's_order": {"agree": 3, "disagree": 0}}, "r²SCAN+rVV10 against rev-vdW-DF2": {"on_each_member's_sign": {"agree": 3, "disagree": 0}, "on_each_pair's_order": {"agree": 3, "disagree": 0}, "mean_difference": 0.65, "mean_absolute_difference_as_percent_of_the_mean_size": 12.9, "mean_absolute_difference_in_changes_between_members_as_percent_of_their_mean_size": 47.5}, "optB88-vdW against rev-vdW-DF2": {"on_each_member's_sign": {"agree": 3, "disagree": 0}, "on_each_pair's_order": {"agree": 3, "disagree": 0}, "mean_difference": -0.11, "mean_absolute_difference_as_percent_of_the_mean_size": 2.2, "mean_absolute_difference_in_changes_between_members_as_percent_of_their_mean_size": 9.8}, "RPBE against rev-vdW-DF2": {"on_each_member's_sign": {"agree": 3, "disagree": 0}, "on_each_pair's_order": {"agree": 3, "disagree": 0}, "mean_difference": 3.36, "mean_absolute_difference_as_percent_of_the_mean_size": 66.7, "mean_absolute_difference_in_changes_between_members_as_percent_of_their_mean_size": 54.1}}}]}